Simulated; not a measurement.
{"formula": "CaLaZnGe", "space_group": "F-43m", "property": "optical response and colour of a metal", "method": {"name": "r²SCAN", "program": "dft", "known_error": "In our tests on 21 metals, its reflectance near 633 nm missed the measured one by 4 percentage points in the median, but by 19 to 28 in copper, TiN and AuAl₂, and in an earlier test by 38 in VN."}, "notes": ["The spectrum is that of independent particles, without local fields or spin–orbit coupling. The free electrons' damping isn't calculated, but taken as 0.1 eV. The transitions between bands are smeared by 0.1 eV, and their lifetimes, which would smooth peaks and dips, are left out.", "A reflectance is a flat surface's at normal incidence, and the colour is that of its mirror reflection in daylight. They and ε are means over polarisations. The film is free-standing and has that mean ε, and the sunlight is AM1.5G. The sphere is far smaller than the wavelength, and a value for a range is a mean over photon energy. The dip is the lowest clear local minimum from 390 to 750 nm, and its place is only rough.", "r²SCAN misplaces the f levels of La, so the transitions from or to them are unreliable.", "The lowest plasmon is taken as the first energy at which ε₁ rises through zero with an ε₂ under 2, or under 5 if that zero is sharp. The strongest peak of energy loss can lie far higher. Over 8 eV ε₁ often grazes zero, so the plasmon can be many eV wide, and another zero could have counted. Its energy hasn't been tested against measurement."], "values": {"unscreened_plasma_energy_of_free_electrons_eV": 4.31, "lowest_plasmon_eV": 8.54, "interband_onset_eV": null, "reflectance_percent": {"450 nm": 64, "550 nm": 53, "633 nm": 42, "650 nm": 42}, "permittivity_at_633_nm": {"ε1": 6.4, "ε2": 14}, "dip_in_reflectance": {"wavelength_nm": 650, "reflectance_percent": 42}, "interband_ε2": {"0.5 eV": 21, "0.75 eV": 20, "1 eV": 18, "1.25 eV": 19, "1.5 eV": 19, "2 eV": 14, "3 eV": 11, "5 eV": 5.3}, "colour_CIELAB": {"L*": 77, "a*": -4, "b*": -12, "C*": 12}, "sunlight_absorbed_by_an_opaque_piece_percent": 44, "daylight_through_a_10_nm_film_percent": 21, "absorption_of_a_small_sphere_in_water_um2_per_um3": {"400 to 700 nm": 13, "700 to 1350 nm": 7.8}, "mean_interband_ε2_from_800_to_2500_nm": 19}, "structure": {"cell": {"a": 7.378}, "sites": [["Ca", "4a", 0, 0, 0], ["La", "4b", 0.5, 0.5, 0.5], ["Zn", "4c", 0.25, 0.25, 0.25], ["Ge", "4d", 0.75, 0.75, 0.75]], "relaxed_in": "r²SCAN", "starting_structure": "a calculated one from the Alexandria database"}, "ground_state": {"method": "r²SCAN", "program": "dft", "energy_above_hull_meV_per_atom": 136, "magnetic_order": "none"}, "notes_on_the_results": {"notes": ["The mean ε₁ first rises through zero at 1.18 eV, but with an ε₂ of 19 that is too damped to count as a plasmon. The lowest zero that is sharp, or has little loss, is the plasmon at 8.54 eV.", "Up to 8 eV, the mean ε₂ of the transitions between bands has local peaks of 25 at 2.4 eV, 7.0 at 4.8 eV and 8.5 at 5.8 eV. It is already over 1 at 0.3 eV, the lowest energy that is looked at, so no onset is given. A clear window, in which it stays under 1 just above the plasmon, is looked for only where the plasmon lies under 5 eV.", "Between 0.5 and 5 eV, a small sphere of it in water absorbs with its most prominent peak at 4.44 eV, where its cross-section for each volume is 83 μm² per μm³ and ε is −1.7 + 5.1i. The sphere's plasmon needs ε₁ near −3.5 and a small ε₂."]}, "run_times": {"this_property": ["r²SCAN single point with independent-particle optics (4 atoms, 9×9×9 k-mesh, 71 bands, k·p interpolation between the k-points): 20 s on 4 vCPUs (AMD EPYC)."]}}